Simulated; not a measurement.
{"series": "A metal's adatom takes a ligand from the terrace and desorbs (the metal and its face: Ru on Ru(0001); the element that it takes: Cl; the atoms of that element that it already has: 2; its other ligands, which are O atoms: 0)", "what_changes": "the atoms of that element on the cell's terrace", "about": "These values are gathered from the members' own records, and the series may have further members that aren't given here. A pair of members is compared in the methods that have both. The methods disagree on it if two put it in opposite orders, each by more than any stated margin, and it's otherwise too close to tell if one is within that margin. Signs are counted likewise. A percentage is null where the mean size is within the margin. Agreement between methods doesn't show that they're right.", "quantities": [{"quantity": "the reaction energy of the ligand's uptake, to the lowest adsorbed product found, in eV", "methods_and_checks": ["Plane-wave PAW DFT on slabs in the DFT code, with no zero-point terms. A learned potential proposed the structures, r²SCAN+rVV10 converged them, and any other method is a single point on those. This sort of step hasn't been checked against measurements. In a related check of 14 measured bonds of H, O, Cl and I atoms to metals, r²SCAN+rVV10 overbound by a mean 12% (28% in the four with a halogen), where RPBE erred by 5%. RPBE has no dispersion term, so can put a state that dispersion binds, as it does a large adsorbed molecule, far too high. The methods' agreement is therefore also counted without it."], "members": [{"member": "1", "note": "Its own record lists a doubt.", "r²SCAN+rVV10": 1.1, "rev-vdW-DF2": 1.02, "RPBE": 0.87}, {"member": "4", "note": "Its own record lists a doubt.", "r²SCAN+rVV10": 0.52, "rev-vdW-DF2": 0.64, "RPBE": 0.58}, {"member": "6", "note": "Its own record lists a doubt.", "r²SCAN+rVV10": -0.17, "rev-vdW-DF2": -0.21, "RPBE": -0.5}], "agreement": {"margin": 0.03, "all methods but RPBE": {"on_each_member's_sign": {"agree": 3, "disagree": 0}, "on_each_pair's_order": {"agree": 3, "disagree": 0}}, "all methods": {"on_each_member's_sign": {"agree": 3, "disagree": 0}, "on_each_pair's_order": {"agree": 3, "disagree": 0}}, "rev-vdW-DF2 against r²SCAN+rVV10": {"on_each_member's_sign": {"agree": 3, "disagree": 0}, "on_each_pair's_order": {"agree": 3, "disagree": 0}, "mean_difference": 0.0, "mean_absolute_difference_as_percent_of_the_mean_size": 13.4, "mean_absolute_difference_in_changes_between_members_as_percent_of_their_mean_size": 15.7}, "RPBE against r²SCAN+rVV10": {"on_each_member's_sign": {"agree": 3, "disagree": 0}, "on_each_pair's_order": {"agree": 3, "disagree": 0}, "mean_difference": -0.167, "mean_absolute_difference_as_percent_of_the_mean_size": 34.6, "mean_absolute_difference_in_changes_between_members_as_percent_of_their_mean_size": 30.7}}}, {"quantity": "the desorption energy of the lowest adsorbed product found, in eV", "methods_and_checks": ["Plane-wave PAW DFT on slabs in the DFT code, with no zero-point terms. A learned potential proposed the structures, r²SCAN+rVV10 converged them, and any other method is a single point on those. This sort of step hasn't been checked against measurements. In a related check of 14 measured bonds of H, O, Cl and I atoms to metals, r²SCAN+rVV10 overbound by a mean 12% (28% in the four with a halogen), where RPBE erred by 5%. RPBE has no dispersion term, so can put a state that dispersion binds, as it does a large adsorbed molecule, far too high. The methods' agreement is therefore also counted without it."], "members": [{"member": "1", "note": "Its own record lists a doubt.", "r²SCAN+rVV10": 5.12, "rev-vdW-DF2": 5.08, "RPBE": 3.25}, {"member": "4", "note": "Its own record lists a doubt.", "r²SCAN+rVV10": 5.48, "rev-vdW-DF2": 5.25, "RPBE": 3.18}, {"member": "6", "note": "Its own record lists a doubt.", "r²SCAN+rVV10": 4.58, "rev-vdW-DF2": 4.64, "RPBE": 2.64}], "agreement": {"margin": 0.03, "all methods but RPBE": {"on_each_member's_sign": {"agree": 3, "disagree": 0}, "on_each_pair's_order": {"agree": 3, "disagree": 0}}, "all methods": {"on_each_member's_sign": {"agree": 3, "disagree": 0}, "on_each_pair's_order": {"agree": 2, "disagree": 1}}, "rev-vdW-DF2 against r²SCAN+rVV10": {"on_each_member's_sign": {"agree": 3, "disagree": 0}, "on_each_pair's_order": {"agree": 3, "disagree": 0}, "mean_difference": -0.07, "mean_absolute_difference_as_percent_of_the_mean_size": 2.2, "mean_absolute_difference_in_changes_between_members_as_percent_of_their_mean_size": 32.2}, "RPBE against r²SCAN+rVV10": {"on_each_member's_sign": {"agree": 3, "disagree": 0}, "on_each_pair's_order": {"agree": 2, "disagree": 1}, "mean_difference": -2.04, "mean_absolute_difference_as_percent_of_the_mean_size": 40.3, "mean_absolute_difference_in_changes_between_members_as_percent_of_their_mean_size": 47.8}}}, {"quantity": "the reaction energy, to the product in the gas, in eV", "methods_and_checks": ["Plane-wave PAW DFT on slabs in the DFT code, with no zero-point terms. A learned potential proposed the structures, r²SCAN+rVV10 converged them, and any other method is a single point on those. This sort of step hasn't been checked against measurements. In a related check of 14 measured bonds of H, O, Cl and I atoms to metals, r²SCAN+rVV10 overbound by a mean 12% (28% in the four with a halogen), where RPBE erred by 5%. RPBE has no dispersion term, so can put a state that dispersion binds, as it does a large adsorbed molecule, far too high. The methods' agreement is therefore also counted without it."], "members": [{"member": "1", "note": "Its own record lists a doubt.", "r²SCAN+rVV10": 6.23, "rev-vdW-DF2": 6.1, "RPBE": 4.11}, {"member": "4", "note": "Its own record lists a doubt.", "r²SCAN+rVV10": 5.99, "rev-vdW-DF2": 5.89, "RPBE": 3.76}, {"member": "6", "note": "Its own record lists a doubt.", "r²SCAN+rVV10": 4.41, "rev-vdW-DF2": 4.43, "RPBE": 2.14}], "agreement": {"margin": 0.03, "all methods but RPBE": {"on_each_member's_sign": {"agree": 3, "disagree": 0}, "on_each_pair's_order": {"agree": 3, "disagree": 0}}, "all methods": {"on_each_member's_sign": {"agree": 3, "disagree": 0}, "on_each_pair's_order": {"agree": 3, "disagree": 0}}, "rev-vdW-DF2 against r²SCAN+rVV10": {"on_each_member's_sign": {"agree": 3, "disagree": 0}, "on_each_pair's_order": {"agree": 3, "disagree": 0}, "mean_difference": -0.07, "mean_absolute_difference_as_percent_of_the_mean_size": 1.5, "mean_absolute_difference_in_changes_between_members_as_percent_of_their_mean_size": 8.2}, "RPBE against r²SCAN+rVV10": {"on_each_member's_sign": {"agree": 3, "disagree": 0}, "on_each_pair's_order": {"agree": 3, "disagree": 0}, "mean_difference": -2.21, "mean_absolute_difference_as_percent_of_the_mean_size": 39.8, "mean_absolute_difference_in_changes_between_members_as_percent_of_their_mean_size": 8.2}}}]}